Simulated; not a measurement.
{"formula": "Tl2CS3", "space_group": "C2/c", "property": "surface energy and band edges", "of": {"face": "(1 1 0)", "termination": "Tl, with S at 0.86 Å beneath it as cut"}, "method": {"name": "r²SCAN+rVV10 on a slab, with HSE06 for the band edges that are marked so", "program": "dft", "known_error": "In our tests on ten faces, ionisation energies were on average 0.4 eV off in HSE06 and 0.8 in r²SCAN, and up to 1.1 and 1.7 too low (MgO), and seven faces' affinities 0.3 and 0.4 eV off on average, and up to 0.9 and 1.2; the surface energy is untested."}, "notes": ["The cut parts a slightly buckled plane of atoms, and a face that ends in the whole plane can have very different values.", "The slab is bare and stoichiometric. A learned potential (PET-OMat) chose its cut and starting positions, from which r²SCAN+rVV10 relaxed it, with its middle held. A reconstruction may have been missed.", "The remaining notes are on the crystal's structure and ground state.", "The gap in r²SCAN+rVV10 is typically 20 to 30% too narrow, by our tests."], "caution": "The crystal's structure or ground state is in some doubt; see the notes after the results.", "structure": {"cell": {"a": 11.363, "b": 6.228, "c": 9.117, "beta": 118.25}, "sites": [["Tl", "8f", 0.1614, 0.3239, 0.1299], ["C", "4e", 0, 0.9544, 0.25], ["S", "4e", 0, 0.6782, 0.25], ["S", "8f", 0.1127, 0.0936, 0.4212]], "relaxed_in": "r²SCAN+rVV10", "starting_structure": "a calculated one from the Materials Project", "slab": {"atoms": 48, "thickness_A": 21.2, "surface_cell": {"a": 6.48, "b": 9.12, "gamma": 65.5}}}, "values": {"surface_energy_J_per_m2": 0.26, "ionisation_energy_eV": 4.91, "electron_affinity_eV": 3.24, "ionisation_energy_hse06_eV": 5.09, "electron_affinity_hse06_eV": 2.95, "gap_at_face_eV": 1.67, "tensile_surface_stress_averaged_over_directions_N_per_m": 0.0, "outer_atoms_move_out_from_slab_middle_A": {"Tl": -0.12}}, "ground_state": {"method": "r²SCAN+rVV10", "program": "dft", "energy_above_hull_meV_per_atom": 90, "magnetic_order": "none"}, "notes_on_the_results": {"notes": ["The cut breaks 11.2 Tl–S (3.28 to 3.37 Å) bonds per nm², besides 7.4 Tl–S (3.58 to 3.70 Å) and 3.7 Tl–Tl (3.79 Å) contacts, for the two new faces together.", "The values leave out spin–orbit coupling, which takes the crystal's gap from 1.67 to 1.61 eV, and can move both band edges.", "The remaining notes are on the crystal's structure and ground state.", "The crystal's relaxation moved far from the starting structure."]}, "run_times": {"this_property": ["The learned potential PET-OMat, first guess at the structure, which DFT may not use (12 atoms): 10 s on 4 vCPUs (AMD EPYC).", "The learned potential PET-OMat, screening and relaxations of candidate slabs, 3 runs (at most 128 atoms): from 48 s (1 face) to 7.7 min (14 faces) on 16 vCPUs, summing to 9.6 min.", "r²SCAN+rVV10 relaxation in a fixed cell, 6 runs (cell with vacuum): from 21 s (36 atoms, 6 k-points, 6 steps) to 46 s (48 atoms, 6 k-points, 9 steps) on 16 vCPUs (AMD EPYC), summing to 2.9 min.", "r²SCAN+rVV10 single point, 8 runs (cell with vacuum): from 9 s (36 atoms, 4 k-points) to 30 s (48 atoms, 12 k-points) on 16 vCPUs (AMD EPYC), summing to 2.3 min.", "r²SCAN+rVV10 single point, 4 runs: from 8 s (12 atoms, 48 k-points) to 14 s (24 atoms, 4 k-points, cell with vacuum) on 4 vCPUs (AMD EPYC), summing to 46 s.", "r²SCAN+rVV10 single point with band energies, 3 runs (cell with vacuum): from 22 s (36 atoms, 16 k-points, bands at 20 k-points) to 41 s (48 atoms, 12 k-points, bands at 20 k-points) on 16 vCPUs (AMD EPYC), summing to 98 s.", "r²SCAN+rVV10 single point with band energies, 2 runs (12 atoms, bands at 1 k-point): 8 s (45 k-points) and 8 s (30 k-points) on 4 vCPUs (AMD EPYC).", "HSE06 single point with band energies (12 atoms, 45 k-points, bands at 4 k-points): 18 s on 16 vCPUs (AMD EPYC).", "HSE06 single point, 3 runs (4 k-points, cell with vacuum): from 19 s (24 atoms) to 39 s (36 atoms) on 16 vCPUs (AMD EPYC), summing to 95 s.", "Together these used 5.0 vCPU-hours.", "These runs were for 3 cuts of its faces together."]}}